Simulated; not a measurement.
{"formula": "Pd2CuGa", "space_group": "P4/mmm", "property": "Bader charges", "method": {"name": "r²SCAN, with Bader's analysis of the density", "program": "our DFT code", "known_error": "In our tests on over 100 crystals, our DFT code's and VASP's mean charges of an element differed by 0.01 e in the median, and by about 0.3 e at most, in perchlorates, where our DFT code's match a calculation with all the electrons."}, "notes": ["A Bader charge is not an oxidation state: in a salt it's usually smaller, and in an alloy it also counts how the atoms share the space.", "Our own script averages the atoms' charges, and gives any maximum of the density on a bond between two like atoms of a non-metal or metalloid to those atoms.", "Electrons between the atoms, as in an electride, count as an atom's unless the density has a maximum there."], "caution": "The crystal's structure or ground state is in some doubt; see the notes after the results.", "values": {"mean_charges_e": {"Pd": -0.41, "Cu": 0.2, "Ga": 0.63}, "mean_basin_volumes_Å3": {"Pd": 16.0, "Cu": 11.2, "Ga": 11.7}}, "structure": {"cell": {"a": 3.98, "c": 3.472}, "sites": [["Pd", "2e", 0, 0.5, 0.5], ["Cu", "1a", 0, 0, 0], ["Ga", "1c", 0.5, 0.5, 0]], "relaxed_in": "r²SCAN", "starting_structure": "a calculated one from the Alexandria database"}, "ground_state": {"method": "r²SCAN", "program": "our DFT code", "energy_above_hull_meV_per_atom": 17, "magnetic_order": "none"}, "notes_on_the_results": {"notes": ["The remaining notes are on the crystal's structure and ground state.", "The crystal lies 17 meV per atom above another structure of this formula, one from OQMD in space group I4/mmm."]}, "run_times": {"this_property": ["Our DFT code, r²SCAN single point with Bader charges (4 atoms, 3,744 k-points): 22 s on 4 vCPUs (AMD EPYC)."]}}